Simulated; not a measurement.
{"formula": "LaY12In3", "space_group": "P4/mmm", "property": "orbital make-up of the electronic states", "method": {"name": "r²SCAN, with Löwdin's projections of the states", "program": "our DFT code", "known_error": "In our tests on 61 crystals, our DFT code and VASP agreed within 0.05 eV on a centre and 1 point on a share nine times in ten, but another choice of orbitals often changes a share by 10 to 60% of itself, and typically moves a centre by 0.1 eV, or by 0.3 for an early metal's d and 0.7 for a metal's p."}, "notes": ["Our DFT code projects the states on free atoms' orbitals, made orthogonal by Löwdin's method, and our own script averages over energy, so counts and shares are approximate.", "A shell's centre is the mean energy of the middle 80% of its filled states, over all its element's atoms, and its marks are the means around their 10% and 90% points. Its count includes its share of the bonds, so a formally empty shell has one too.", "Energies are from the Fermi level, and states are counted down to −12 eV, or −17 for La 5d, Y 4d, In 5s and In 5p. A shell may have gaps between its marks, so its centre is a mean and needn't be a level. Weight in a distant band can pull a mark far out, and the centre too.", "Densities of states are of both spins, and are converged to about 5%, except beside narrow peaks and in dips. Those at the Fermi level are averaged over about 0.1 eV, so beside a steep edge they take in its tail.", "The rest of the states lies in shells that aren't named, such as most elements' outer s, or in no orbital, as between the atoms. Most metals' empty p shells aren't projected on, so their neighbours' counts and shares take in part of that weight.", "The d shells of La and Y are wide enough to take in part of the neighbours' states, so their weight in the filled states and at the Fermi level can be too high.", "The f shell of La is empty in the free atom, so its count is mixed in from other states, and its weight in the filled states and at the Fermi level depends much on the projection.", "These states are calculated without spin–orbit coupling, which would split In 5p.", "The remaining notes are on the crystal's structure and ground state.", "r²SCAN can give a metal moments that are too large, or that the real one lacks, and can choose the wrong order."], "caution": "The crystal's structure or ground state is in some doubt; see the notes after the results.", "structure": {"cell": {"a": 4.961, "c": 19.754}, "sites": [["La", "1a", 0, 0, 0], ["Y", "1c", 0.5, 0.5, 0], ["Y", "1d", 0.5, 0.5, 0.5], ["Y", "2h", 0.5, 0.5, 0.2583], ["Y", "4i", 0, 0.5, 0.1338], ["Y", "4i", 0, 0.5, 0.3787], ["In", "1b", 0, 0, 0.5], ["In", "2g", 0, 0, 0.2561]], "relaxed_in": "r²SCAN", "starting_structure": "a calculated one from the Alexandria database"}, "values": {"filled_shells": {"La 5d": {"electrons_per_atom": 2.7, "centre_eV": -1.02, "lower_mark_eV": -2.1, "upper_mark_eV": -0.3}, "La 4f": {"electrons_per_atom": 0.1, "centre_eV": -0.56, "lower_mark_eV": -1.4, "upper_mark_eV": -0.1}, "Y 4d": {"electrons_per_atom": 2.0, "centre_eV": -1.12, "lower_mark_eV": -3.1, "upper_mark_eV": -0.2}, "In 5s": {"electrons_per_atom": 1.2, "centre_eV": -5.64, "lower_mark_eV": -6.2, "upper_mark_eV": -4.1}, "In 5p": {"electrons_per_atom": 2.6, "centre_eV": -1.66, "lower_mark_eV": -3.1, "upper_mark_eV": -0.7}}, "states_at_the_fermi_level_per_eV_per_atom": 0.88, "mean_states_per_eV_per_atom_in_ranges_from_the_fermi_level": {"−1.5 to 0 eV": 1.09, "−0.3 to 0 eV": 0.8, "0 to 0.3 eV": 0.83, "0 to 1.5 eV": 1.16}, "shares_at_the_fermi_level_percent": {"Y 4d": 74, "La 5d": 7, "In 5p": 7, "La 4f": 1, "the rest": 12}, "states_at_the_fermi_level_per_eV_per_atom_of_its_element": {"La 5d": 0.93, "La 4f": 0.11, "Y 4d": 0.87, "In 5s": 0.013, "In 5p": 0.31}}, "ground_state": {"method": "r²SCAN", "program": "our DFT code", "energy_above_hull_meV_per_atom": 62, "magnetic_order": "antiferromagnetic", "kind_of_order_is_decided_in_this_method": false}, "notes_on_the_results": {"notes": ["Within 1.5 eV of the Fermi level the density of states, per eV and atom and averaged over about 0.1 eV, is highest (1.58) at −1.15 eV. It stays above half of that from −1.38 to −0.23 eV. Within 1.5 eV of the Fermi level it is lowest (0.64) at the lower end of that range.", "The remaining notes are on the crystal's structure and ground state.", "The magnetic order is undecided, since the lowest states are too close to rank with confidence."]}, "run_times": {"this_property": ["Our DFT code, r²SCAN single point with density of states (32 atoms, 147 k-points, 507-point k-mesh for the density of states, spin-polarised): 5.3 min on 16 vCPUs (AMD EPYC)."]}}